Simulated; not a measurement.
{"formula": "Fe3NiN", "space_group": "Pm-3m", "property": "plasma frequency and Fermi velocity", "method": {"name": "r²SCAN", "program": "The DFT code and BoltzTraP2 26.3.1", "known_error": "In our tests on 28 metals, its plasma frequencies missed the measured ones by 13% in the median and were mostly too high, most of all in the magnets Fe and FeSn, at 1.7 and 2.6 times the measured."}, "notes": ["BoltzTraP2 interpolated the bands from 330 irreducible k-points. The sums over the Fermi surface are at 300 K, without spin–orbit coupling. The plasma frequency is Drude's, unscreened. All electrons are taken to have one mean free path λ, which isn't calculated. Correlations that make electrons heavier are left out.", "These are the figures of the magnetic order that is given, and can change much with that order.", "The remaining notes are on the crystal's structure and ground state.", "r²SCAN can give a metal moments that are too large, or that the real one lacks, and can choose the wrong order."], "caution": "The crystal's structure or ground state is in some doubt; see the notes after the results.", "structure": {"cell": {"a": 3.766}, "sites": [["Fe", "3c", 0, 0.5, 0.5], ["Ni", "1a", 0, 0, 0], ["N", "1b", 0.5, 0.5, 0.5]], "relaxed_in": "r²SCAN", "starting_structure": "a calculated one from the Materials Project"}, "values": {"plasma_frequency_eV": 3.66, "rms_fermi_velocity_1e5_m_per_s": 2.76, "resistivity_times_mean_free_path_1e-16_ohm_m2": 11.1, "spin_polarisation_of_current_percent": -8}, "ground_state": {"method": "r²SCAN", "program": "dft", "energy_above_hull_meV_per_atom": 57, "magnetic_order": "ferromagnetic"}, "notes_on_the_results": {"notes": ["The mean plasma frequency is 2.49 eV for the majority spin and 2.69 eV for the minority spin, which add in squares. In these sums the two spins have 0.10 and 0.62 states per eV and atom, with root-mean-square velocities of 4.92 and 2.19 × 10⁵ m/s. With one relaxation time, the current's spin polarisation is 8%, in favour of the minority spin.", "The remaining notes are on the crystal's structure and ground state.", "Learned potentials relaxed some other structures of this formula and put them higher, and DFT didn't calculate them, so one may still be lower."]}, "run_times": {"this_property": ["r²SCAN single point with band energies, 5 runs (5 atoms, 13×13×13 k-mesh, spin-polarised): from 9 s (bands at 60 k-points) to 29 s (bands at 320 k-points) on 4 vCPUs (AMD EPYC), summing to 85 s.", "BoltzTraP2, band interpolation and Boltzmann transport, 3 runs (5 atoms): from 8 s (8 bands, 60 irreducible k-points) to 10 s (9 bands, 330 irreducible k-points) on 4 vCPUs (AMD EPYC), summing to 27 s.", "Together these used 7.5 vCPU-minutes."]}}